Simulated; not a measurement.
{"formula": "FePtCl6·6H2O", "space_group": "P-1", "property": "band gap", "method": {"name": "HSE06, without phonons or spin–orbit coupling, but for the values that name the coupling", "program": "dft", "known_error": "In our tests on 44 magnetic insulators of 3d metals, HSE06 missed the measured gap, mostly an edge of absorption, by 0.7 eV on average, and was usually too wide."}, "notes": ["That is with the moments along c, and is only an estimate, since a magnet's band edges may be other states in the two methods.", "Coordinates of k are in the reciprocal axes of the conventional cell.", "The remaining notes are on the crystal's structure and ground state.", "The crystal's structure is within 0.1 Å of space group R-3.", "r²SCAN+U+rVV10 can choose the wrong magnetic order, or give one to a crystal that really has none.", "With a U, an order of the d orbitals can distort a crystal far more than it really does."], "caution": "The crystal's structure or ground state is in some doubt; see the notes after the results.", "values": {"band_gap_eV": 1.58, "gap_type": "direct", "valence_top_at": "zone-boundary point k = (0.5, −0.5, 0)", "conduction_bottom_at": "zone-boundary point k = (0.5, −0.5, 0)", "least_direct_gap_eV": 1.58, "band_gap_with_spin_orbit_eV": 1.62, "sizes_of_the_largest_moments_within_atomic_spheres_μB": {"Fe": 3.51}}, "structure": {"cell": {"a": 6.886, "b": 6.915, "c": 6.921, "alpha": 95.68, "beta": 95.24, "gamma": 95.72}, "sites": [["Fe", "1a", 0, 0, 0], ["Pt", "1h", 0.5, 0.5, 0.5], ["O", "2i", 0.0522, 0.8881, 0.7181], ["O", "2i", 0.1067, 0.2893, 0.9507], ["O", "2i", 0.2894, 0.9477, 0.1085], ["H", "2i", 0.0561, 0.1612, 0.3805], ["H", "2i", 0.1541, 0.8011, 0.7052], ["H", "2i", 0.1583, 0.3861, 0.0598], ["H", "2i", 0.1961, 0.3005, 0.8503], ["H", "2i", 0.3007, 0.8546, 0.2044], ["H", "2i", 0.3882, 0.0579, 0.1515], ["Cl", "2i", 0.2076, 0.5793, 0.3465], ["Cl", "2i", 0.3409, 0.2076, 0.5754], ["Cl", "2i", 0.4229, 0.6539, 0.7937]], "relaxed_in": "r²SCAN+U+rVV10 (U = 2.5 eV on Fe)", "starting_structure": "a calculated one from the Materials Project"}, "ground_state": {"method": "r²SCAN+U+rVV10", "program": "dft", "energy_above_hull_meV_per_atom": 0, "band_gap_eV": 0.91, "band_gap_with_spin_orbit_eV": 0.94, "magnetic_order": "ferromagnetic", "kind_of_order_is_decided_in_this_method": false}, "notes_on_the_results": {"notes": ["Both edges belong to the minority spin.", "The gap with spin–orbit coupling is HSE06's, plus the 0.04 eV that the coupling adds to the gap in r²SCAN+U+rVV10 on this structure.", "The remaining notes are on the crystal's structure and ground state.", "The crystal's relaxation began in space group R-3 with 26 atoms in the primitive cell, and didn't keep that symmetry.", "The magnetic order is undecided, since the lowest states are too close to rank with confidence."]}, "run_times": {"this_property": ["HSE06 single point with band energies (26 atoms, 3×3×3 k-mesh, bands at 8 k-points, spin-polarised): 48 s on 16 vCPUs (AMD EPYC)."]}}